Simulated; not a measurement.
{"formula": "SrSF", "space_group": "Cmce", "property": "large polarons", "method": {"name": "r²SCAN, by Fröhlich's model and Feynman's solution of it, from the band masses, the Born charges and the vibrations at Γ", "program": "dft", "known_error": "In our tests on six simple semiconductors and halides, the electrons' coupling lay within 20% of the value that follows from measurements in five (listed by Devreese, arXiv:cond-mat/0004497) and was half of it in CuCl (whose measured phonon we took from memory), and holes, edges of d or f bands and compounds of Pb, Bi or Po weren't tested."}, "notes": ["Masses are in electron masses, at the polar phonons' energy from each band edge, and α is the Fröhlich coupling. The model leaves out short-range forces, which can trap a carrier whatever its α.", "Here k is in the reciprocal vectors of the cell that is given.", "The remaining notes are on the crystal's structure and ground state.", "The gap in r²SCAN is typically 20 to 30% too narrow, by our tests."], "values": {"electron_frohlich_coupling": null, "electron_polaron_binding_meV": null, "electron_polaron_mass_m_e": null, "hole_frohlich_coupling": 3.56, "hole_polaron_binding_meV": 134, "hole_polaron_mass_m_e": 2.6, "mean_longitudinal_polar_phonon_meV": 35}, "structure": {"cell": {"a": 13.201, "b": 6.047, "c": 6.042}, "sites": [["Sr", "8d", 0.1489, 0, 0], ["S", "8f", 0, 0.1234, 0.3766], ["F", "8e", 0.25, 0.2573, 0.25]], "relaxed_in": "r²SCAN", "starting_structure": "a calculated one from the Alexandria database"}, "ground_state": {"method": "r²SCAN", "program": "dft", "energy_above_hull_meV_per_atom": 13, "magnetic_order": "none"}, "notes_on_the_results": {"notes": ["ε∞ is 3.62 and ε₀ is 8.47, and 1/ε∞ − 1/ε₀, as a mean over directions, is 0.160. The longitudinal polar modes that screen most lie between 26 and 42 meV.", "Electrons, at a point near k = (0.95, 0.27, 0.25): the conductivity mass is 0.69, and α uses ⟨√m⟩² = 1.6. Summed over the polar modes, α is 4.24, and with a mean phonon of 36 meV the length √(ħ/2mω) is 8.1 Å. The polaron is bound by 160 meV, and its mass is 5.4. With the band's anisotropy, the coupling adds to the polaron's mass, to first order, as α = 7.85 would in a round band. By direction and band, the masses run from about 0.24 to 27 or more, so one mass stands for them only roughly. The polaron's mass is unsure, since at so strong a coupling it rises steeply with any error in α, and the carrier may trap itself. The conductivity mass and the polaron's mass are unsure, since they depend on how the band is interpolated and averaged between the calculated directions. None of these numbers for the electrons counts as a value, since in r²SCAN another valley at a point near k = (0, 0.53, 0), or a flat stretch of the band, lies within 0.05 eV of their edge, and the model leaves that out.", "Holes, at the zone-boundary point k = (1, 0, 0): the conductivity mass is 0.80, and α uses ⟨√m⟩² = 1.1. Summed over the polar modes, α is 3.56, and with a mean phonon of 36 meV the length √(ħ/2mω) is 9.7 Å. The polaron is bound by 134 meV, and its mass is 2.6. With the band's anisotropy, the coupling adds to the polaron's mass, to first order, as α = 4.89 would in a round band. By direction and band, the masses run from about 0.53 to 45 or more, so one mass stands for them only roughly. At 0.48 Å⁻¹ from this edge the band is still within 0.02 eV of it, so these carriers' values are rough.", "Each band within 0.12 eV of an edge is calculated out to 0.4 Å⁻¹ from it, and interpolated smoothly between the calculated directions. The conductivity mass is from the carriers' mean squared speed in those bands, by Boltzmann's weights. Their kT is set to two fifths of the phonons' energy, so that a parabolic band's current would be carried at that energy.", "For the coupling and the range of masses, a band is taken as a parabola in each direction, which understates α and the polaron's mass where it flattens further out. Where it doesn't reach the phonons' energy, the parabola is fitted where it comes nearest to that, and is rough. In the coupling, a split-off band counts by its Boltzmann factor at 300 K, or is left out if it's over 0.04 eV away and flat in some direction. A polaron's mass is the conductivity mass times the factor that Feynman's whole solution gives for the ellipsoid that best fits its band."]}, "run_times": {"this_property": ["r²SCAN DFPT Γ-point phonons, permittivity and Born charges with their ground state (12 atoms, 64 k-points, further k-points of its own for the field's response): 41 s on 16 vCPUs (AMD EPYC).", "r²SCAN single point with band energies (12 atoms, 36 k-points, bands at 393 k-points): 10 s on 16 vCPUs (AMD EPYC).", "r²SCAN single point with band energies, 2 runs (12 atoms, 36 k-points): 7 s (bands at 1 k-point) and 17 s (bands at 56 k-points) on 4 vCPUs (Intel Xeon).", "r²SCAN single point with band energies (12 atoms, 36 k-points, bands at 169 k-points): 19 s on 4 vCPUs (Intel Xeon).", "Together these used 16 vCPU-minutes."]}}